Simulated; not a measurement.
{"formula": "Sb3O4Cl", "space_group": "P2/c", "property": "electric field gradients and quadrupole couplings", "method": {"name": "r²SCAN", "program": "dft", "known_error": "In our tests on 74 crystals, 83 quadrupole couplings of various elements lay typically 10% from the measured ones, and within 25% four times in five, though small ones can be far off."}, "notes": ["The gradients are for atoms at rest. Vzz is the tensor's principal value of largest size. A coupling is the size of eQVzz/h, for the isotope's tabulated quadrupole moment Q (Stone, IAEA, INDC(NDS)-0833, 2021). A site's number counts its element's sites in the structure's order.", "Spin–orbit coupling is left out, which can move the gradients at and beside Sb. In our tests it moved some heavy elements' by next to nothing, and Bi's in Bi₂Se₃ by over half.", "The remaining notes are on the crystal's structure and ground state.", "The gap in r²SCAN is typically 20 to 30% too narrow, by our tests."], "values": {"sites": {"Sb1": {"Vzz_1e21_V_per_m2": -32.2, "asymmetry": 0.34, "isotope": "121Sb", "quadrupole_coupling_size_MHz": 423, "highest_NQR_line_MHz": 124}, "Sb2": {"Vzz_1e21_V_per_m2": -35.5, "asymmetry": 0.43, "isotope": "121Sb", "quadrupole_coupling_size_MHz": 466, "highest_NQR_line_MHz": 135}, "O1": {"Vzz_1e21_V_per_m2": -8.59, "asymmetry": 0.69, "isotope": "17O", "quadrupole_coupling_size_MHz": 5.31, "highest_NQR_line_MHz": 1.48}, "O2": {"Vzz_1e21_V_per_m2": 9.35, "asymmetry": 0.55, "isotope": "17O", "quadrupole_coupling_size_MHz": 5.79, "highest_NQR_line_MHz": 1.65}, "Cl": {"Vzz_1e21_V_per_m2": -3.76, "asymmetry": 0.28, "Vzz_axis": "at 82° to its shortest bond (to Sb)", "isotope": "35Cl", "quadrupole_coupling_size_MHz": 7.42, "highest_NQR_line_MHz": 3.76}}}, "structure": {"cell": {"a": 9.817, "b": 5.32, "c": 5.643, "beta": 95.22}, "sites": [["Sb", "2e", 0, 0.1796, 0.25], ["Sb", "4g", 0.2931, 0.2939, 0.6995], ["O", "4g", 0.1162, 0.0847, 0.6032], ["O", "4g", 0.2099, 0.4736, 0.9544], ["Cl", "2f", 0.5, 0.2979, 0.25]], "relaxed_in": "r²SCAN", "starting_structure": "a calculated one from the Materials Project"}, "ground_state": {"method": "r²SCAN", "program": "dft", "energy_above_hull_meV_per_atom": 4, "magnetic_order": "none"}, "notes_on_the_results": {"notes": ["By Löwdin's projections, Cl's p orbital along the axis of Vzz holds 1.90 electrons, and the two across it 1.83 each on average. These counts move charge from anions to cations, so they compare only between sites with like neighbours, and to about 0.03 electron. In our tests an imbalance of under 0.2 electron followed the gradient poorly."]}, "run_times": {"this_property": ["r²SCAN single point with electric field gradients (16 atoms, 144 k-points): 8 s on 16 vCPUs (AMD EPYC).", "r²SCAN single point (16 atoms, 144 k-points): 15 s on 16 vCPUs (AMD EPYC).", "Together these used 6.1 vCPU-minutes."]}}